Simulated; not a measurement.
{"formula": "La2Sc", "space_group": "P-62m", "property": "magnetic ground state among collinear orders", "method": {"name": "r²SCAN", "program": "dft", "known_error": "On metals with no moment on V to Ni or in an f shell in our tests, it told rightly whether a magnet has a net moment or is an antiferromagnet in 4 of 7, gave moments to 7 of 18 that have no magnetic order, and made weak magnets' moments several times too large. Its competing phases and elements may have used any of our builds. Put on one zero, their energies agreed within 0.13 meV per atom in nine of ten, but about one magnetic run in fifty ended in another state."}, "notes": ["The moments are spins alone, and a site's is that within a sphere whose radius is about 0.4 of its atom's shortest bond.", "A label such as La2 counts that element's sites, in the structure's order."], "caution": "Some of these results are doubtful; see the notes after them.", "values": {"magnetic_order": "antiferromagnetic", "kind_of_order_is_decided_in_this_method": true, "net_moment_μB_per_formula_unit": 0.0, "site_moments_μB": {"La2": [0.07, -0.07, 0.0], "Sc2": [0.25, -0.25]}, "list_of_orders": [{"order": "the ground state's order (spins opposed in 1/3 of the Sc2–Sc2 pairs at 5.68 Å)", "energy_meV_per_magnetic_atom": -4.2}, {"order": "spins opposed in none of the Sc1–Sc1 pairs at 3.54 Å and 2/3 of the Sc2–Sc2 pairs at 5.68 Å (0.3 μB on Sc)", "energy_meV_per_magnetic_atom": -3.4}, {"order": "parallel spins (0.4 μB on only 1/3 of the Sc)", "energy_meV_per_magnetic_atom": 0}, {"order": "spins opposed in all of the Sc1–Sc1 pairs at 3.54 Å (0.3 μB on only 1/3 of the Sc)", "energy_meV_per_magnetic_atom": 8.5}]}, "structure": {"cell": {"a": 9.82, "c": 3.557}, "sites": [["La", "3f", 0.357, 0, 0], ["La", "3g", 0.6945, 0, 0.5], ["Sc", "1a", 0, 0, 0], ["Sc", "2d", "1/3", "2/3", 0.5]], "relaxed_in": "r²SCAN", "starting_structure": "a calculated one from the Alexandria database"}, "ground_state": {"method": "r²SCAN", "program": "dft", "energy_above_hull_meV_per_atom": 72}, "notes_on_the_results": {"notes": ["By their coarse meshes of k-points, the list's energies can be several meV off.", "Spins are parallel out to 3.56 Å, and opposed in 1/3 of the Sc2–Sc2 pairs at 5.67 Å and in 1/3 at 6.69 Å. The spins form (100) layers 2.8 to 5.7 Å apart, two up and two down. DFT often gives a metal weak moments that the real one lacks, so this one's may not be real.", "This is the lowest state found from seven collinear starts. The list's distances and energies, per magnetic atom, are from rougher runs with fewer k-points, on the structure relaxed from parallel spins. With the two compared states relaxed and with the full k-points, this state lies 7.2 meV per magnetic atom below parallel spins. The list leaves out further states, from +3.3 up. The atoms that count as magnetic here are 2/3 of the Sc.", "In its magnetic order, a distortion shifts atoms by up to 0.03 Å, which is averaged out in the structure that is given."]}}